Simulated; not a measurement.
{"formula": "RbNaRuO3", "space_group": "C2/c", "property": "band gap", "method": {"name": "HSE06, without phonons or spin–orbit coupling, but for the values that name the coupling", "program": "dft", "known_error": "In our tests on 13 compounds of Ru, Rh or Os without moments, to which it gave under 2.3 eV, HSE06's gap was always wider than the measured one, by 0.35 eV on average."}, "notes": ["HSE06's band edges were sought on its k-mesh, at points where the ground state's bands lie at or near their edges, and where its own levels pointed to a narrower gap. So a place that symmetry doesn't fix is usually taken from those bands, and is only rough.", "Coordinates of k are in the reciprocal axes of the conventional cell."], "values": {"band_gap_eV": 2.27, "gap_type": "indirect", "valence_top_at": "zone-boundary point k = (0, 1, 0)", "conduction_bottom_at": "near k = (0.54, 0, −0.02)", "least_direct_gap_eV": 2.36, "least_direct_gap_at": "near k = (0.23, 1, 0.05)", "band_gap_with_spin_orbit_eV": 2.24}, "structure": {"cell": {"a": 5.756, "b": 11.107, "c": 5.748, "beta": 100.85}, "sites": [["Rb", "4e", 0, 0.2325, 0.25], ["Na", "4e", 0, 0.9221, 0.25], ["Ru", "4e", 0, 0.5484, 0.25], ["O", "4e", 0, 0.7149, 0.25], ["O", "8f", 0.21, 0.4652, 0.4872]], "relaxed_in": "r²SCAN", "starting_structure": "a calculated one from the Alexandria database"}, "ground_state": {"method": "r²SCAN", "program": "dft", "energy_above_hull_meV_per_atom": 57, "band_gap_eV": 0.84, "magnetic_order": "none"}, "notes_on_the_results": {"notes": ["The gap with spin–orbit coupling is HSE06's, less the 0.03 eV that the coupling takes from the gap in r²SCAN on this structure."]}, "run_times": {"this_property": ["HSE06 single point with band energies (12 atoms, 90 k-points, bands at 6 k-points): 34 s on 16 vCPUs (Intel Xeon).", "r²SCAN+SOC single point with band energies (12 atoms, 90 k-points, with a search for the band edges over many further k-points): 16 s on 16 vCPUs (Intel Xeon).", "Together these used 13 vCPU-minutes.", "Of these, the runs added for a study of the band edges with spin–orbit coupling (methods run: r²SCAN+SOC) used 4.3 vCPU-minutes.", "A calculation may also rest on runs that weren't added for it."]}}